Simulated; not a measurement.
{"formula": "LaMgZn17", "space_group": "R3m", "property": "orbital make-up of the electronic states", "method": {"name": "r²SCAN, with Löwdin's projections of the states", "program": "our DFT code", "known_error": "In our tests on 61 crystals, our DFT code and VASP agreed within 0.05 eV on a centre and 1 point on a share nine times in ten, but another choice of orbitals often changes a share by 10 to 60% of itself, and typically moves a centre by 0.1 eV, or by 0.3 for an early metal's d and 0.7 for a metal's p."}, "notes": ["Our DFT code projects the states on free atoms' orbitals, made orthogonal by Löwdin's method, and our own script averages over energy, so counts and shares are approximate.", "A shell's centre is the mean energy of the middle 80% of its filled states, over all its element's atoms, and its marks are the means around their 10% and 90% points. Its count includes its share of the bonds, so a formally empty shell has one too.", "In our tests against measurement (in arXiv:1505.05245 and arXiv:2007.11150), r²SCAN put the d states of Zn and Cd 1.6 to 3.2 eV too high.", "Energies are from the Fermi level, and states are counted down to −12 eV, or −17 for La 5d and Zn 3d. A shell may have gaps between its marks, so its centre is a mean and needn't be a level. Weight in a distant band can pull a mark far out, and the centre too.", "Densities of states are of both spins, and are converged to about 5%, except beside narrow peaks and in dips. Those at the Fermi level are averaged over about 0.1 eV, so beside a steep edge they take in its tail.", "The d shell of La is wide enough to take in part of the neighbours' states, so its weight in the filled states and at the Fermi level can be too high.", "The f shell of La is empty in the free atom, so its count is mixed in from other states, and its weight in the filled states and at the Fermi level depends much on the projection."], "caution": "Some of these results are doubtful; see the notes after them.", "values": {"filled_shells": {"La 5d": {"electrons_per_atom": 3.6, "centre_eV": -2.19, "lower_mark_eV": -6.8, "upper_mark_eV": -0.4}, "La 4f": {"electrons_per_atom": 0.2, "centre_eV": -1.89, "lower_mark_eV": -6.6, "upper_mark_eV": -0.2}, "Zn 3d": {"electrons_per_atom": 10.0, "centre_eV": -7.83, "lower_mark_eV": -8.5, "upper_mark_eV": -7.3}}, "states_at_the_fermi_level_per_eV_per_atom": 0.22, "mean_states_per_eV_per_atom_in_ranges_from_the_fermi_level": {"−1.5 to 0 eV": 0.3, "−0.3 to 0 eV": 0.23, "0 to 0.3 eV": 0.25, "0 to 1.5 eV": 0.25}, "shares_at_the_fermi_level_percent": {"La 5d": 15, "Zn 3d": 2, "La 4f": 2, "the rest": 81}, "states_at_the_fermi_level_per_eV_per_atom_of_its_element": {"La 5d": 0.6, "La 4f": 0.088, "Zn 3d": 0.005}}, "structure": {"cell": {"a": 8.912, "c": 13.109}, "sites": [["La", "3a", 0, 0, -0.0003], ["Mg", "3a", 0, 0, 0.2951], ["Zn", "3a", 0, 0, 0.5566], ["Zn", "3a", 0, 0, 0.7572], ["Zn", "9b", 0.1665, 0.8335, 0.1473], ["Zn", "9b", 0.1702, 0.8298, 0.4981], ["Zn", "9b", 0.1708, 0.8292, 0.8396], ["Zn", "18c", 0.0393, 0.3663, 0.3281]], "relaxed_in": "r²SCAN", "starting_structure": "a calculated one from the Alexandria database"}, "ground_state": {"method": "r²SCAN", "program": "our DFT code", "energy_above_hull_meV_per_atom": 58, "magnetic_order": "none"}, "notes_on_the_results": {"notes": ["Within 1.5 eV of the Fermi level the density of states, per eV and atom and averaged over about 0.1 eV, is highest (0.40) at −1.25 eV. Within 1.5 eV of the Fermi level it is lowest (0.20) at +0.35 eV.", "The rest of the states lies in shells that aren't named, such as most elements' outer s, or in no orbital, as between the atoms. At the Fermi level it is so large that the named shells are a poor description. Most metals' empty p shells aren't projected on, so their neighbours' counts and shares take in part of that weight."]}, "run_times": {"this_property": ["Our DFT code, r²SCAN single point with density of states (19 atoms, 6×6×6 k-mesh, 10×10×10 k-mesh for the density of states): 2.1 min on 16 vCPUs (Intel Xeon)."]}}